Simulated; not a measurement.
{"formula": "Mg4Ta2O9", "space_group": "P-3c1", "property": "a calculation that gave no result", "of": "relaxed structure and ground state", "method": {"name": "LAK", "program": "VASP 6.6.1", "in_general": "The crystal is relaxed with density functional theory in VASP, a plane-wave PAW code, using LAK, a meta-GGA functional, with spin. DFT starts from a learned potential's guess (PET-MAD or PET-OMat) where that lies near the starting structure, and from the starting structure too where the guess goes far. A few collinear magnetic orders are tried wherever a moment survives, and the relaxation keeps the starting symmetry unless such an order lowers it. All this is at 0 K, for perfectly ordered crystals, without zero-point energy, spin–orbit coupling, a Hubbard U or long-range dispersion forces. VASP gives the energies, forces and stresses, and our own optimiser moves the atoms and the cell, with the stress corrected for the finite cutoff."}, "notes": ["Its times may leave out other runs that it had begun."], "structure": {"relaxed_in": null, "starting_structure": "a measured one from the Crystallography Open Database", "before_relaxation": {"space_group": "P-3c1", "cell": {"a": 5.165, "c": 14.046}, "sites": [["Mg", "4d", "1/3", "2/3", 0.0164], ["Mg", "4d", "1/3", "2/3", 0.3085], ["Ta", "4c", 0, 0, 0.1426], ["O", "6f", 0.29, 0, 0.25], ["O", "12g", 0.033, 0.351, 0.914]]}}, "notes_on_the_results": {"notes": ["The electrons did not reach self-consistency."]}, "run_times": {"this_calculation": ["VASP, LAK single point, with its SCF unconverged, 2 runs (30 atoms, 36 k-points, spin-polarised, light settings): 21 min each on 4 vCPUs (Intel Xeon).", "VASP, check of an input that wasn't run, unfinished: 2 s on 4 vCPUs (Intel Xeon).", "Together these used 2.9 vCPU-hours."]}}